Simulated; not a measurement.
{"formula": "FrPbBiCl6", "space_group": "P312", "property": "spin–orbit splittings at the band edges", "method": {"name": "r²SCAN with spin–orbit coupling", "program": "dft", "known_error": "In our tests on 11 semiconductors with no atom heavier than tellurium, r²SCAN's split-off energies were typically 5% under the measured ones (in Carrier and Wei, arXiv:cond-mat/0403409), while its gaps are usually too narrow, and its spin splittings have had only one test against measurement (Sakano et al., arXiv:1205.3005)."}, "notes": ["The bands, and so the gap, were made self-consistent with spin–orbit coupling, with no atom moved.", "Coordinates of k are in the reciprocal axes of the conventional cell.", "The remaining notes are on the crystal's structure and ground state.", "Nearly all the compounds of Fr from which the hull is built are copies of like elements' compounds, so a missing competing phase is likelier than usual.", "Without spin–orbit coupling, the gap in r²SCAN+rVV10 of a compound of Pb, Bi or Po can be far wider than the real one, as it is in PbTe and Bi₂Te₃.", "With spin–orbit coupling a gap in r²SCAN+rVV10 is usually too narrow, so it needn't be nearer the real one than the gap without."], "values": {"r²SCAN_gap_without_the_coupling_eV": 3.96, "r²SCAN_gap_with_the_coupling_eV": 3.05, "valence_top_at": "near k = (0.23, 0.21, 0.48)", "conduction_bottom_at": "near k = (0.03, 0, 0.5)", "valence_spin_splitting_meV": 2, "conduction_spin_splitting_meV": 12, "conduction_spin_splitting_coefficient_α_eV_Å": 0.19}, "structure": {"cell": {"a": 7.366, "c": 7.393}, "sites": [["Fr", "1a", 0, 0, 0], ["Pb", "1d", "1/3", "2/3", 0.5], ["Bi", "1f", "2/3", "1/3", 0.5], ["Cl", "6l", 0.3915, 0.0171, 0.7186]], "relaxed_in": "r²SCAN+rVV10", "starting_structure": "a guess, made by putting other elements into another crystal's structure, with its cell estimated from like compounds, by learned potentials and a fit to DFT's volumes"}, "ground_state": {"method": "r²SCAN+rVV10", "program": "dft", "energy_above_hull_meV_per_atom": 71, "magnetic_order": "none"}, "notes_on_the_results": {"notes": ["Without the coupling, neither edge is a threefold level that lies clear of the other bands, so no split-off energy is given.", "Spins at the valence edge: the band's two branches lie 1.8 meV apart. The edge is a valley away from the k-points at which time reversal makes them meet, so it has no linear coefficient.", "Spins at the conduction edge: the band's two branches lie 12 meV apart. The edge lies 0.031 Å⁻¹ from A, where time reversal makes them meet, and 2.9 meV lower than the band there. Near A they part by 2αk, with a linear coefficient α of 0.19 eV Å across [0 0 1] and next to nothing along it. The spins point towards the point or away from it, in a radial pattern. Their component along any one axis makes up at most 50% of their squared length, with each direction of k weighted by its splitting squared. Rashba's pattern makes up 0% of the spins' squared length, with the same weights."]}, "run_times": {"this_property": ["r²SCAN single point, 2 runs (9 atoms): 13 s (3×3×3 k-mesh) and 17 s (5×5×5 k-mesh) on 4 vCPUs (Intel Xeon).", "r²SCAN single point with band energies, 2 runs (9 atoms, 3×3×3 k-mesh): 23 s (bands at 20 k-points) and 25 s (bands at 35 k-points) on 4 vCPUs (Intel Xeon).", "r²SCAN+SOC single point with band energies (9 atoms, 3×3×3 k-mesh, with a search for the band edges over many further k-points): 3.6 min on 16 vCPUs (Intel Xeon).", "Together these used 64 vCPU-minutes."]}}